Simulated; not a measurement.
{"what": "The passage of one Sc atom through graphene with a divacancy whose 4 rim atoms are replaced by N.", "series": ["Metals through graphene with a divacancy whose 4 rim atoms are replaced by N (the metal changes)", "Sc through openings in graphene (the opening changes)"], "method": "Plane-wave PAW DFT in our DFT code, with a smooth cutoff about 510 eV, Gaussian smearing of 0.05 eV, a dipole correction and a search for lower electronic states at each minimum and top. Structures, and every value that names no other method, are from r²SCAN+rVV10 on a shifted 2×2 k-mesh, at its own lattice constant. The values of HSE06+rVV10, rev-vdW-DF2, RPBE are single points at those structures, and not their own minima or saddles. HSE06's rVV10 has our DFT code's own fitted damping. RPBE has no dispersion. Each value under energies includes the change that r²SCAN+rVV10 gave on a shifted 4×4 k-mesh. The periodic cell is neutral, with one guest, and the sheet free-standing, with no substrate, metal film or field. Energies are static, with no zero-point or thermal terms, and with collinear spin and no spin–orbit coupling.", "search": "The learned potential PET-MAD-S 1.6 proposed the structures: it dropped the atom on up to ten spots of each face (or of one, where they're alike) and put it at 16 random places in the sheet, all within 2.5 Å of the defect's middle, and relaxed 3 ways through, of which 1 had its minima relaxed in DFT. The minima and tops given here were then relaxed in r²SCAN+rVV10, with every atom free and the cell fixed, the tops by a climbing elastic band. The atom was also dropped into the widest channel in r²SCAN+rVV10 itself. The path is the lowest over all those hops, which may be joined through copies by symmetry. Hops that looked far lower than the highest weren't climbed. No path was tried on which the atom stays behind in place of one of the sheet's, so a lower route may exist.", "lab_check": "The barriers are unchecked, as we found no measured one for a metal's passage through a known opening. Against related measurements, mostly on supported sheets or bulk crystals, r²SCAN+rVV10 missed two of our marks. Taking a top under the free atom's energy plus 0.3 eV as passable, it gave 4 of 5 reported outcomes (3 of them inferred with DFT's help), but not the only one that was blocked, Au at bilayer silica. For K on graphene it gave a binding 46% (0.46 eV) stronger, and a height just over 7% lower, than those on graphite, against marks of 25% and 7%. It met our marks on 6 bond lengths in graphene's holes (1.2% off on average; 4 are EXAFS fits of N-doped carbon powders) and on adatoms' sites and magnetism (5 of 6 right, but not Co's site).", "known_errors": "The search can miss a lower path or minimum. A second one, with other random starts and twice the effort, moved 5 of 58 random cases' barriers by over 0.1 eV: one down by 0.4 eV (53%), and four up by 8 to 14%. Another learned potential led DFT to a barrier over 0.1 eV lower in 2 of 27 (by 4 to 5%), and to such a deeper minimum in 1 of 28 (by 7% of its binding). Cells about twice as large moved 10 barriers by 0.05 eV on average (1.5% of their mean, but 45% of the smallest), and their binding energies by up to 7%, though the cases that depend most on the k-mesh weren't among them. In 4 cases VASP, on the same structures, differed by up to 0.02 eV in the barrier (at most 8%) and up to 0.13 eV in the binding energy (29% of that one).", "definitions": "A minimum counts if the guest has pulled none of the sheet's atoms from its place and lies within 3.3 Å of the defect's axis, or else only where no other was found. A landing is the lowest such one that an atom dropped from that side relaxed into, which can lie within the sheet, or at which the proposed paths stopped at over 0.5 Å from the middle on that side, if the way from there has the same top. A barrier is the path's top over that landing, so it leaves out the energy to get away again afterwards. The binding energy is the free atom's and the empty sheet's, less that of the deepest minimum that counts, which needn't lie on the path. A height is over the sheet's middle plane, as that lies about the atom. The solid metal is hcp Sc.", "empty_sheet": {"cell": "C66N4", "unstrained_lattice_constant_A": 2.455, "faces_are_alike": true, "widest_straight_channel_radius_to_the_nuclei_A": 1.92, "buckling_A": 0.3, "cell_moment_muB": {"r²SCAN+rVV10": 0.0, "HSE06+rVV10": 0.0, "rev-vdW-DF2": 0.0, "RPBE": 0.0}, "work_function_of_the_upper_face_eV": 4.51, "about": "This is the lowest form that was found from starts near the plain cut. One whose atoms have hopped to other sites could be lower.", "largest_move_as_the_opening_relaxed_A": 0.17}, "free_atom_moment_muB": {"r²SCAN+rVV10": 1.0, "HSE06+rVV10": 1.0, "rev-vdW-DF2": 1.0, "RPBE": 1.0}, "outcome": "In r²SCAN+rVV10 the opening holds the atom 7.1 eV more tightly than the perfect sheet does, so getting away costs more than passing.", "energies": {"barrier_from_above_eV": {"r²SCAN+rVV10": 1.06, "HSE06+rVV10": 0.96, "rev-vdW-DF2": 1.1, "RPBE": 1.11}, "binding_energy_eV": {"r²SCAN+rVV10": 8.63, "HSE06+rVV10": 8.3, "rev-vdW-DF2": 8.35, "RPBE": 7.41}, "top_over_the_free_atom_eV": {"r²SCAN+rVV10": -7.57, "HSE06+rVV10": -7.34, "rev-vdW-DF2": -7.25, "RPBE": -6.3}, "deepest_minimum_over_the_solid_metal_eV": {"r²SCAN+rVV10": -4.43}, "top_over_the_solid_metal_eV": {"r²SCAN+rVV10": -3.38}, "deepest_minimum_over_an_adatom_on_the_perfect_sheet_eV": {"r²SCAN+rVV10": -7.07, "HSE06+rVV10": -7.1, "rev-vdW-DF2": -6.8, "RPBE": -6.55}, "top_over_an_adatom_on_the_perfect_sheet_eV": {"r²SCAN+rVV10": -6.02, "HSE06+rVV10": -6.15, "rev-vdW-DF2": -5.7, "RPBE": -5.44}}, "agreement": {"barrier_from_above": "The 4 functionals span 0.15 eV (14% of r²SCAN+rVV10's value), and agree on the sign.", "binding_energy": "The 4 functionals span 1.22 eV (14% of r²SCAN+rVV10's value), and agree on the sign.", "top_over_the_free_atom": "The 4 functionals span 1.27 eV (17% of r²SCAN+rVV10's value), and agree on the sign."}, "rates": {"about": "log₁₀ of the passages a second of an atom at the upper landing, by Arrhenius's law with an assumed, and not calculated, attempt frequency of 10¹³ per second. It leaves out getting away on the far side, and the atom's leaving by easier ways.", "at_100_C": {"r²SCAN+rVV10": -1.3, "HSE06+rVV10": 0.0, "rev-vdW-DF2": -1.9, "RPBE": -2.0, "spread_in_decades": 2.0}, "at_400_C": {"r²SCAN+rVV10": 5.1, "HSE06+rVV10": 5.8, "rev-vdW-DF2": 4.8, "RPBE": 4.7, "spread_in_decades": 1.1}}, "landing_from_above": {"height_A": 0.84, "nearest_neighbours_A": {"N": [2.07, 2.07, 2.07, 2.07]}, "guest_hirshfeld_moment_muB": 0.0, "guest_bader_charge_e": 1.92, "largest_move_of_a_sheet_atom_A": 0.29, "cell_moment_muB": {"r²SCAN+rVV10": 0.0, "HSE06+rVV10": 0.0, "rev-vdW-DF2": 0.0, "RPBE": 0.0}, "work_function_of_the_upper_face_eV": 3.02}, "top_of_the_path": {"height_A": -0.13, "nearest_neighbours_A": {"N": [1.98, 1.98, 2.05, 2.05], "C": [2.53, 2.53]}, "guest_hirshfeld_moment_muB": 0.0, "guest_bader_charge_e": 2.0, "largest_move_of_a_sheet_atom_A": 0.69, "cell_moment_muB": {"r²SCAN+rVV10": 0.0, "HSE06+rVV10": 0.0, "rev-vdW-DF2": 0.0, "RPBE": 0.0}, "work_function_of_the_upper_face_eV": 3.73, "energy_of_bending_the_sheet_alone_eV": 1.05}, "path": {"about": "From above to below, in r²SCAN+rVV10, without the finer mesh. Energies count from the landing from above, and the images' include the smearing's entropy.", "steps": [{"minimum_eV": 0.0, "height_A": 0.84, "nearest_neighbours_A": {"N": [2.07, 2.07, 2.07, 2.07]}}, {"hop": "climbed", "top_eV": 1.07, "images_height_A": [0.84, 0.75, -0.13, -0.8, -0.84], "images_eV": [0.0, 0.07, 1.07, 0.04, 0.0], "images_cell_moment_muB": [0, 0, 0, 0, 0]}, {"minimum_eV": 0.0, "height_A": -0.84, "nearest_neighbours_A": {"N": [2.07, 2.07, 2.07, 2.07]}}], "crosses_this_far_from_the_axis_A": 0.1}, "structures": {"about": "Cartesian positions in Å, from r²SCAN+rVV10, of the guest and of 24 of the sheet's atoms about its way.", "cell": [[14.728, 0.0, 0.0], [-7.364, 12.755, 0.0], [0.0, 0.0, 14.0]], "empty": ["C -1.75 2.47 -0.07", "N -0.57 1.83 -0.15", "C -1.82 3.90 -0.04", "C 1.82 -3.90 0.04", "N 0.57 -1.83 0.15", "C 1.75 -2.47 0.06", "N 1.87 0.43 -0.15", "C 3.02 -0.27 -0.07", "C 0.58 2.49 -0.12", "C 1.87 1.75 -0.12", "C 0.62 3.91 -0.06", "C 2.99 -1.72 0.00", "C 4.29 0.38 -0.04", "C 3.08 2.50 -0.06", "C -4.29 -0.38 0.04", "C -4.30 -1.79 0.05", "C -3.08 -2.50 0.06", "C -3.02 0.27 0.06", "N -1.87 -0.43 0.15", "C -2.99 1.72 0.00", "C -0.62 -3.91 0.06", "C 0.60 -4.62 0.04", "C -1.87 -1.75 0.12", "C -0.58 -2.49 0.12"], "landing_from_above": ["Sc 0.00 0.01 0.92", "C -1.77 2.47 0.06", "N -0.56 1.83 0.14", "C -1.82 3.89 0.01", "C 1.82 -3.89 0.01", "N 0.55 -1.83 0.15", "C 1.77 -2.47 0.07", "N 1.87 0.44 0.14", "C 3.03 -0.30 0.07", "C 0.63 2.53 0.06", "C 1.87 1.81 0.07", "C 0.64 3.93 0.00", "C 2.99 -1.73 0.06", "C 4.28 0.37 0.01", "C 3.09 2.52 0.00", "C -4.28 -0.37 0.02", "C -4.31 -1.79 0.00", "C -3.09 -2.52 0.01", "C -3.03 0.30 0.07", "N -1.87 -0.44 0.15", "C -3.00 1.73 0.06", "C -0.64 -3.93 0.01", "C 0.60 -4.63 0.00", "C -1.87 -1.81 0.08", "C -0.63 -2.53 0.07"], "top_of_the_path": ["Sc -0.05 -0.08 -0.25", "C -1.78 2.49 0.02", "N -0.57 1.87 0.12", "C -1.82 3.90 0.07", "C 1.84 -3.92 -0.16", "N 0.62 -1.92 -0.52", "C 1.81 -2.52 -0.26", "N 1.90 0.44 0.14", "C 3.04 -0.30 0.05", "C 0.64 2.54 0.21", "C 1.88 1.82 0.22", "C 0.64 3.94 0.20", "C 3.01 -1.74 -0.09", "C 4.29 0.37 0.11", "C 3.09 2.52 0.22", "C -4.32 -0.37 -0.16", "C -4.32 -1.79 -0.15", "C -3.09 -2.52 -0.20", "C -3.09 0.31 -0.28", "N -1.98 -0.42 -0.54", "C -3.01 1.74 -0.12", "C -0.64 -3.93 -0.19", "C 0.61 -4.63 -0.15", "C -1.89 -1.81 -0.40", "C -0.62 -2.54 -0.39"]}, "run_times": ["relaxation with r²SCAN+rVV10 in our DFT code (2 atoms): 4 s on 8 vCPUs (AMD EPYC).", "starting structures, relaxed by the learned potential PET-MAD-S 1.6 (70 atoms): 80 s on 4 vCPUs (AMD EPYC).", "r²SCAN+rVV10 relaxations in our DFT code, with searches for lower electronic states, 7 runs (70 to 71 atoms): 123 to 286 s each on 16 vCPUs (AMD EPYC).", "a search for resting places and paths, by the learned potential PET-MAD-S 1.6 (71 atoms): 206 s on 8 vCPUs (Intel Xeon).", "r²SCAN+rVV10 climbing elastic band in our DFT code, with a search for lower electronic states at its top (71 atoms): 444 s on 16 vCPUs (AMD EPYC).", "single points in our DFT code, with searches for lower electronic states, by r²SCAN+rVV10, rev-vdW-DF2, RPBE, 4 runs (1 to 71 atoms): 82 to 578 s each on 16 vCPUs (AMD EPYC).", "HSE06+rVV10 single point in our DFT code, started from r²SCAN+rVV10's, with searches for lower electronic states, 4 runs (1 to 71 atoms): 18 to 43 s each on one H200.", "single points in our DFT code, with searches for lower electronic states, by r²SCAN+rVV10 (70 atoms): 143 s on 16 vCPUs (AMD EPYC).", "r²SCAN+rVV10 relaxation of the solid metal in our DFT code (2 atoms): 41 s on 8 vCPUs (Intel Xeon)."]}